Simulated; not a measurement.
{"formula": "Sc8IrSn2", "space_group": "C2/m", "property": "electric field gradients and quadrupole couplings", "method": {"name": "r²SCAN", "program": "dft", "known_error": "These runs use the DFT code's usual PAW data, as the ground state did."}, "notes": ["The gradients are for atoms at rest. Vzz is the tensor's principal value of largest size. A coupling is the size of eQVzz/h, for the isotope's tabulated quadrupole moment Q (Stone, IAEA, INDC(NDS)-0833, 2021). A site's number counts its element's sites in the structure's order.", "Spin–orbit coupling is left out, which can move the gradients at and beside Ir and Sn. In our tests it moved some heavy elements' by next to nothing, and Bi's in Bi₂Se₃ by over half.", "The gradients are those of the magnetic state, whose order, uneven filling of the orbitals or slight distortion can give a site a gradient or an asymmetry that the structure's symmetry forbids. Where it makes a site's atoms differ, the largest is given. An NQR line leaves out the hyperfine field of that order, which would split it."], "caution": "Some of these results are doubtful; see the notes after them.", "values": {"sites": {"Sc1": {"Vzz_1e21_V_per_m2": 3.08, "asymmetry": 0.95, "isotope": "45Sc", "quadrupole_coupling_size_MHz": 16.4, "highest_NQR_line_MHz": 3.17}, "Sc2": {"Vzz_1e21_V_per_m2": -2.61, "asymmetry": 0.72, "isotope": "45Sc", "quadrupole_coupling_size_MHz": 13.9, "highest_NQR_line_MHz": 2.81}, "Sc3": {"Vzz_1e21_V_per_m2": 1.45, "asymmetry": 0.44, "isotope": "45Sc", "quadrupole_coupling_size_MHz": 7.72, "highest_NQR_line_MHz": 1.62}, "Sc4": {"Vzz_1e21_V_per_m2": 3.05, "asymmetry": 0.77, "isotope": "45Sc", "quadrupole_coupling_size_MHz": 16.2, "highest_NQR_line_MHz": 3.26}, "Ir": {"Vzz_1e21_V_per_m2": 11.7, "asymmetry": 0.06, "Vzz_axis": "at 17° to its shortest bond (to Sc)", "isotope": "191Ir", "quadrupole_coupling_size_MHz": 230, "highest_NQR_line_MHz": 115}, "Sn": {"Vzz_1e21_V_per_m2": 11.0, "asymmetry": 0.29}}}, "structure": {"cell": {"a": 18.21, "b": 4.696, "c": 6.155, "beta": 107.09}, "sites": [["Sc", "4i", 0.0882, 0, 0.458], ["Sc", "4i", 0.1456, 0, 0.0098], ["Sc", "4i", 0.2771, 0, 0.6757], ["Sc", "4i", 0.479, 0, 0.209], ["Ir", "2a", 0, 0, 0], ["Sn", "4i", 0.3213, 0, 0.249]], "relaxed_in": "r²SCAN", "starting_structure": "a calculated one from the Alexandria database"}, "ground_state": {"method": "r²SCAN", "program": "dft", "energy_above_hull_meV_per_atom": 96, "magnetic_order": "antiferromagnetic"}, "notes_on_the_results": {"notes": ["By Löwdin's projections in the DFT code, Ir's d orbitals hold 8.13 electrons, and dxy + dx²−y² − (dxz + dyz)/2 − dz² is +0.02, with z along the axis of Vzz. These counts move charge from anions to cations, so they compare only between sites with like neighbours, and to about 0.03 electron. A positive imbalance makes Vzz more positive, but uneven p orbitals, which aren't counted, often outweigh it.", "The gradient at Ir is less sure than the known error says.", "At Sc1, Sc2, Sc3, Sc4 and Sn, a coarser mesh of k-points may change the gradient by up to a quarter, or by 0.04 × 10²¹ V/m² where it is small.", "Where the asymmetry is near 1, Vzz's sign and axis say little.", "The remaining notes are on the crystal's structure and ground state.", "DFT often gives a metal weak moments that the real one lacks, so this one's may not be real."]}, "run_times": {"this_property": ["r²SCAN single point with electric field gradients (22 atoms, 480 k-points, spin-polarised): 14 min on 16 vCPUs (Intel Xeon).", "r²SCAN single point with electric field gradients on a coarser k-mesh as a check (22 atoms, 225 k-points, spin-polarised): 4.4 min on 16 vCPUs (Intel Xeon).", "r²SCAN single point (22 atoms, 216 k-points, spin-polarised): 3.4 min on 16 vCPUs (AMD EPYC).", "Together these used 5.8 vCPU-hours."]}}